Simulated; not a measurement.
{"series": "On fluorinated monoclinic ZrO₂(-111), with 18.0 F per nm², a reagent hands one Cl to one Zr atom that has 2 already, and leaves with one of the surface's halogen atoms", "what_changes": "the reagent", "about": "These values are gathered from the members' own records, and the series may have further members that aren't given here. A pair of members is compared in the methods that have both. The methods disagree on it if two put it in opposite orders, each by more than any stated margin, and it's otherwise too close to tell if one is within that margin. Signs are counted likewise. A percentage is null where the mean size is within the margin. Agreement between methods doesn't show that they're right.", "quantities": [{"quantity": "the barrier from the lowest earlier minimum on the surface to the saddle, in eV", "methods_and_checks": ["A model of a step in thermal atomic layer etching. Materials and reagents are varied systematically, so this pair needn't be a known or workable etch. A star marks what is bound to the surface. Each gas is the one written molecule, though some would condense or form dimers, as those of Al and Ga do strongly. Plane-wave PAW DFT on slabs in the DFT code, with no zero-point terms. A learned potential proposed the structures, r²SCAN+rVV10 converged them, and any other method is a single point on those. This sort missed our check against the temperatures at which chlorosilanes begin to exchange Cl for F on fluoride powders, which tests only an order. Over 14 cases, the path's highest point over the free reagent in r²SCAN+rVV10 put 16 of 22 like pairs (73%) in the measured order, where the mark was 75% and chance gives 50%. No other reagent or sort of surface was tested. Si(CH₃)₄, which doesn't react, lay above SiCl₄ on 5 of the 5 fluorides that have both values, where the mark was 5 of 6. No single step's measured barrier was found. RPBE has no dispersion term, so can put a state that dispersion binds, as it does a large adsorbed molecule, far too high. The methods' agreement is therefore also counted without it. A search with twice the effort and another seed led DFT to a highest saddle or a product over 0.1 eV lower in 8 of 28 repeated cases (by up to 1.19 eV), and to another sort of outcome in 3. On bare oxides alone, it found a lower one in 4 of 7. "], "members": [{"member": "AlCl(CH₃)₂", "note": "F* + AlCl(CH₃)₂ → Cl* + AlF(CH₃)₂. Al goes to a bridging F that isn't bonded to that Zr atom. In r²SCAN+rVV10 this path's own products lie 0.8 eV above the saddle. Once the gas had left, the ligand moved to another atom. The forms with several ligands are from one search alone. Its starting surface may be metastable. Its own record lists a doubt.", "r²SCAN+rVV10": 0.79, "HSE06-D3(BJ)": 0.85, "rev-vdW-DF2": 0.76, "RPBE": 0.93, "ωB97M-V": 0.78}, {"member": "BCl₃", "note": "F* + BCl₃ → Cl* + BFCl₂. B goes to a bridging F that isn't bonded to that Zr atom. The path also pulls the metal atom from its site. The forms with several ligands are from one search alone. Its starting surface may be metastable. Its own record lists a doubt.", "r²SCAN+rVV10": 0.9, "HSE06-D3(BJ)": 0.91, "rev-vdW-DF2": 0.8, "RPBE": 0.45, "ωB97M-V": 0.97}, {"member": "SiCl₄", "note": "F* + SiCl₄ → Cl* + SiFCl₃. Si goes to a bridging F of the same Zr atom. The path's last stretch only trades one F for another, and may not be needed. No path was converged up to one of its minima, so a higher saddle may lie there. The forms with several ligands are from one search alone. Its starting surface may be metastable. Its path's highest saddle is another motion's."}, {"member": "TiCl₄", "note": "F* + TiCl₄ → Cl* + TiFCl₃. Ti goes to a bridging F that isn't bonded to that Zr atom. In r²SCAN+rVV10 this path's own products lie 0.6 eV above the saddle. Once the gas had left, the ligand moved to another atom. The forms with several ligands are from one search alone. Its starting surface may be metastable. Only a part of the step has a saddle."}], "agreement": {"margin": 0.03, "all methods but RPBE": {"on_each_member's_sign": {"agree": 2, "disagree": 0}, "on_each_pair's_order": {"agree": 1, "disagree": 0}}, "all methods": {"on_each_member's_sign": {"agree": 2, "disagree": 0}, "on_each_pair's_order": {"agree": 0, "disagree": 1}}, "HSE06-D3(BJ) against r²SCAN+rVV10": {"on_each_member's_sign": {"agree": 2, "disagree": 0}, "on_each_pair's_order": {"agree": 1, "disagree": 0}, "mean_difference": 0.035, "mean_absolute_difference_as_percent_of_the_mean_size": 4.1, "mean_absolute_difference_in_changes_between_members_as_percent_of_their_mean_size": 45.5}, "rev-vdW-DF2 against r²SCAN+rVV10": {"on_each_member's_sign": {"agree": 2, "disagree": 0}, "on_each_pair's_order": {"agree": 1, "disagree": 0}, "mean_difference": -0.065, "mean_absolute_difference_as_percent_of_the_mean_size": 7.7, "mean_absolute_difference_in_changes_between_members_as_percent_of_their_mean_size": 63.6}, "ωB97M-V against r²SCAN+rVV10": {"on_each_member's_sign": {"agree": 2, "disagree": 0}, "on_each_pair's_order": {"agree": 1, "disagree": 0}, "mean_difference": 0.03, "mean_absolute_difference_as_percent_of_the_mean_size": 4.7, "mean_absolute_difference_in_changes_between_members_as_percent_of_their_mean_size": 72.7}, "RPBE against r²SCAN+rVV10": {"on_each_member's_sign": {"agree": 2, "disagree": 0}, "on_each_pair's_order": {"agree": 0, "disagree": 1}, "mean_difference": -0.155, "mean_absolute_difference_as_percent_of_the_mean_size": 34.9, "mean_absolute_difference_in_changes_between_members_as_percent_of_their_mean_size": 536.4}}}, {"quantity": "the largest rise on the whole way from the reactants to the products, any desorption included, in eV", "methods_and_checks": ["A model of a step in thermal atomic layer etching. Materials and reagents are varied systematically, so this pair needn't be a known or workable etch. A star marks what is bound to the surface. Each gas is the one written molecule, though some would condense or form dimers, as those of Al and Ga do strongly. Plane-wave PAW DFT on slabs in the DFT code, with no zero-point terms. A learned potential proposed the structures, r²SCAN+rVV10 converged them, and any other method is a single point on those. This sort missed our check against the temperatures at which chlorosilanes begin to exchange Cl for F on fluoride powders, which tests only an order. Over 14 cases, the path's highest point over the free reagent in r²SCAN+rVV10 put 16 of 22 like pairs (73%) in the measured order, where the mark was 75% and chance gives 50%. No other reagent or sort of surface was tested. Si(CH₃)₄, which doesn't react, lay above SiCl₄ on 5 of the 5 fluorides that have both values, where the mark was 5 of 6. No single step's measured barrier was found. RPBE has no dispersion term, so can put a state that dispersion binds, as it does a large adsorbed molecule, far too high. The methods' agreement is therefore also counted without it. A search with twice the effort and another seed led DFT to a highest saddle or a product over 0.1 eV lower in 8 of 28 repeated cases (by up to 1.19 eV), and to another sort of outcome in 3. On bare oxides alone, it found a lower one in 4 of 7. "], "members": [{"member": "AlCl(CH₃)₂", "note": "F* + AlCl(CH₃)₂ → Cl* + AlF(CH₃)₂. Al goes to a bridging F that isn't bonded to that Zr atom. In r²SCAN+rVV10 this path's own products lie 0.8 eV above the saddle. Once the gas had left, the ligand moved to another atom. It runs up to this path's own products, which may lie far above their lowest form. The forms with several ligands are from one search alone. Its starting surface may be metastable. In r²SCAN+rVV10 it is the leaving molecule's desorption (with any later settling of the surface), after the exchange, from the most strongly bound state that a separate search found, into which no path was calculated. Along the path alone it's 1.61 eV. Its own record lists a doubt.", "r²SCAN+rVV10": 1.98, "HSE06-D3(BJ)": 1.9, "rev-vdW-DF2": 1.56, "RPBE": 0.93, "ωB97M-V": 2.05}, {"member": "BCl₃", "note": "F* + BCl₃ → Cl* + BFCl₂. B goes to a bridging F that isn't bonded to that Zr atom. The path also pulls the metal atom from its site. The forms with several ligands are from one search alone. Its starting surface may be metastable. Its own record lists a doubt.", "r²SCAN+rVV10": 0.9, "HSE06-D3(BJ)": 0.91, "rev-vdW-DF2": 0.8, "RPBE": 0.82, "ωB97M-V": 0.97}, {"member": "SiCl₄", "note": "F* + SiCl₄ → Cl* + SiFCl₃. Si goes to a bridging F of the same Zr atom. The path's last stretch only trades one F for another, and may not be needed. No path was converged up to one of its minima, so a higher saddle may lie there. The forms with several ligands are from one search alone. Its starting surface may be metastable. Its path's highest saddle is another motion's."}, {"member": "TiCl₄", "note": "F* + TiCl₄ → Cl* + TiFCl₃. Ti goes to a bridging F that isn't bonded to that Zr atom. In r²SCAN+rVV10 this path's own products lie 0.6 eV above the saddle. Once the gas had left, the ligand moved to another atom. It runs up to this path's own products, which may lie far above their lowest form. Only a part of the step has a saddle, so this path may rise further. The forms with several ligands are from one search alone. Its starting surface may be metastable. Its own record lists a doubt.", "r²SCAN+rVV10": 1.38, "HSE06-D3(BJ)": 1.47, "rev-vdW-DF2": 1.02, "RPBE": 1.38, "ωB97M-V": 1.39}], "agreement": {"margin": 0.03, "all methods but RPBE": {"on_each_member's_sign": {"agree": 3, "disagree": 0}, "on_each_pair's_order": {"agree": 3, "disagree": 0}}, "all methods": {"on_each_member's_sign": {"agree": 3, "disagree": 0}, "on_each_pair's_order": {"agree": 2, "disagree": 1}}, "HSE06-D3(BJ) against r²SCAN+rVV10": {"on_each_member's_sign": {"agree": 3, "disagree": 0}, "on_each_pair's_order": {"agree": 3, "disagree": 0}, "mean_difference": 0.00667, "mean_absolute_difference_as_percent_of_the_mean_size": 4.2, "mean_absolute_difference_in_changes_between_members_as_percent_of_their_mean_size": 15.7}, "rev-vdW-DF2 against r²SCAN+rVV10": {"on_each_member's_sign": {"agree": 3, "disagree": 0}, "on_each_pair's_order": {"agree": 3, "disagree": 0}, "mean_difference": -0.293, "mean_absolute_difference_as_percent_of_the_mean_size": 20.7, "mean_absolute_difference_in_changes_between_members_as_percent_of_their_mean_size": 29.6}, "ωB97M-V against r²SCAN+rVV10": {"on_each_member's_sign": {"agree": 3, "disagree": 0}, "on_each_pair's_order": {"agree": 3, "disagree": 0}, "mean_difference": 0.05, "mean_absolute_difference_as_percent_of_the_mean_size": 3.5, "mean_absolute_difference_in_changes_between_members_as_percent_of_their_mean_size": 5.6}, "RPBE against r²SCAN+rVV10": {"on_each_member's_sign": {"agree": 3, "disagree": 0}, "on_each_pair's_order": {"agree": 2, "disagree": 1}, "mean_difference": -0.377, "mean_absolute_difference_as_percent_of_the_mean_size": 26.5, "mean_absolute_difference_in_changes_between_members_as_percent_of_their_mean_size": 97.2}}}, {"quantity": "the saddle's energy from the gas, in eV", "methods_and_checks": ["A model of a step in thermal atomic layer etching. Materials and reagents are varied systematically, so this pair needn't be a known or workable etch. A star marks what is bound to the surface. Each gas is the one written molecule, though some would condense or form dimers, as those of Al and Ga do strongly. Plane-wave PAW DFT on slabs in the DFT code, with no zero-point terms. A learned potential proposed the structures, r²SCAN+rVV10 converged them, and any other method is a single point on those. This sort missed our check against the temperatures at which chlorosilanes begin to exchange Cl for F on fluoride powders, which tests only an order. Over 14 cases, the path's highest point over the free reagent in r²SCAN+rVV10 put 16 of 22 like pairs (73%) in the measured order, where the mark was 75% and chance gives 50%. No other reagent or sort of surface was tested. Si(CH₃)₄, which doesn't react, lay above SiCl₄ on 5 of the 5 fluorides that have both values, where the mark was 5 of 6. No single step's measured barrier was found. RPBE has no dispersion term, so can put a state that dispersion binds, as it does a large adsorbed molecule, far too high. The methods' agreement is therefore also counted without it. A search with twice the effort and another seed led DFT to a highest saddle or a product over 0.1 eV lower in 8 of 28 repeated cases (by up to 1.19 eV), and to another sort of outcome in 3. On bare oxides alone, it found a lower one in 4 of 7. "], "members": [{"member": "AlCl(CH₃)₂", "note": "F* + AlCl(CH₃)₂ → Cl* + AlF(CH₃)₂. Al goes to a bridging F that isn't bonded to that Zr atom. In r²SCAN+rVV10 this path's own products lie 0.8 eV above the saddle. Once the gas had left, the ligand moved to another atom. The forms with several ligands are from one search alone. Its starting surface may be metastable. Its own record lists a doubt.", "r²SCAN+rVV10": -0.67, "HSE06-D3(BJ)": -0.68, "rev-vdW-DF2": -0.41, "RPBE": 0.93, "ωB97M-V": -0.72}, {"member": "BCl₃", "note": "F* + BCl₃ → Cl* + BFCl₂. B goes to a bridging F that isn't bonded to that Zr atom. The path also pulls the metal atom from its site. The forms with several ligands are from one search alone. Its starting surface may be metastable. Its own record lists a doubt.", "r²SCAN+rVV10": 0.4, "HSE06-D3(BJ)": 0.33, "rev-vdW-DF2": 0.41, "RPBE": 0.82, "ωB97M-V": 0.42}, {"member": "SiCl₄", "note": "F* + SiCl₄ → Cl* + SiFCl₃. Si goes to a bridging F of the same Zr atom. The path's last stretch only trades one F for another, and may not be needed. No path was converged up to one of its minima, so a higher saddle may lie there. The forms with several ligands are from one search alone. Its starting surface may be metastable. Its path's highest saddle is another motion's."}, {"member": "TiCl₄", "note": "F* + TiCl₄ → Cl* + TiFCl₃. Ti goes to a bridging F that isn't bonded to that Zr atom. In r²SCAN+rVV10 this path's own products lie 0.6 eV above the saddle. Once the gas had left, the ligand moved to another atom. The forms with several ligands are from one search alone. Its starting surface may be metastable. Only a part of the step has a saddle."}], "agreement": {"margin": 0.03, "all methods but RPBE": {"on_each_member's_sign": {"agree": 2, "disagree": 0}, "on_each_pair's_order": {"agree": 1, "disagree": 0}}, "all methods": {"on_each_member's_sign": {"agree": 1, "disagree": 1}, "on_each_pair's_order": {"agree": 0, "disagree": 1}}, "HSE06-D3(BJ) against r²SCAN+rVV10": {"on_each_member's_sign": {"agree": 2, "disagree": 0}, "on_each_pair's_order": {"agree": 1, "disagree": 0}, "mean_difference": -0.04, "mean_absolute_difference_as_percent_of_the_mean_size": 7.5, "mean_absolute_difference_in_changes_between_members_as_percent_of_their_mean_size": 5.6}, "rev-vdW-DF2 against r²SCAN+rVV10": {"on_each_member's_sign": {"agree": 2, "disagree": 0}, "on_each_pair's_order": {"agree": 1, "disagree": 0}, "mean_difference": 0.135, "mean_absolute_difference_as_percent_of_the_mean_size": 25.2, "mean_absolute_difference_in_changes_between_members_as_percent_of_their_mean_size": 23.4}, "ωB97M-V against r²SCAN+rVV10": {"on_each_member's_sign": {"agree": 2, "disagree": 0}, "on_each_pair's_order": {"agree": 1, "disagree": 0}, "mean_difference": -0.015, "mean_absolute_difference_as_percent_of_the_mean_size": 6.5, "mean_absolute_difference_in_changes_between_members_as_percent_of_their_mean_size": 6.5}, "RPBE against r²SCAN+rVV10": {"on_each_member's_sign": {"agree": 1, "disagree": 1}, "on_each_pair's_order": {"agree": 0, "disagree": 1}, "mean_difference": 1.01, "mean_absolute_difference_as_percent_of_the_mean_size": 188.8, "mean_absolute_difference_in_changes_between_members_as_percent_of_their_mean_size": 110.3}}}, {"quantity": "the adsorption energy, in eV", "methods_and_checks": ["A model of a step in thermal atomic layer etching. Materials and reagents are varied systematically, so this pair needn't be a known or workable etch. A star marks what is bound to the surface. Each gas is the one written molecule, though some would condense or form dimers, as those of Al and Ga do strongly. Plane-wave PAW DFT on slabs in the DFT code, with no zero-point terms. A learned potential proposed the structures, r²SCAN+rVV10 converged them, and any other method is a single point on those. This sort missed our check against the temperatures at which chlorosilanes begin to exchange Cl for F on fluoride powders, which tests only an order. Over 14 cases, the path's highest point over the free reagent in r²SCAN+rVV10 put 16 of 22 like pairs (73%) in the measured order, where the mark was 75% and chance gives 50%. No other reagent or sort of surface was tested. Si(CH₃)₄, which doesn't react, lay above SiCl₄ on 5 of the 5 fluorides that have both values, where the mark was 5 of 6. No single step's measured barrier was found. RPBE has no dispersion term, so can put a state that dispersion binds, as it does a large adsorbed molecule, far too high. The methods' agreement is therefore also counted without it. A search with twice the effort and another seed led DFT to a highest saddle or a product over 0.1 eV lower in 8 of 28 repeated cases (by up to 1.19 eV), and to another sort of outcome in 3. On bare oxides alone, it found a lower one in 4 of 7. "], "members": [{"member": "AlCl(CH₃)₂", "note": "F* + AlCl(CH₃)₂ → Cl* + AlF(CH₃)₂. The gas is bound as an adduct, by its Al to the surface's F. Once the gas had left, the ligand moved to another atom. The forms with several ligands are from one search alone. Its starting surface may be metastable. Its own record lists a doubt.", "r²SCAN+rVV10": -1.46, "HSE06-D3(BJ)": -1.53, "rev-vdW-DF2": -1.17, "RPBE": 0.0, "ωB97M-V": -1.5}, {"member": "BCl₃", "note": "F* + BCl₃ → Cl* + BFCl₂. The forms with several ligands are from one search alone. Its starting surface may be metastable. Its own record lists a doubt.", "r²SCAN+rVV10": -0.5, "HSE06-D3(BJ)": -0.58, "rev-vdW-DF2": -0.39, "RPBE": 0.37, "ωB97M-V": -0.55}, {"member": "SiCl₄", "note": "F* + SiCl₄ → Cl* + SiFCl₃. The forms with several ligands are from one search alone. Its starting surface may be metastable. Its own record lists a doubt.", "r²SCAN+rVV10": -0.48, "HSE06-D3(BJ)": -0.63, "rev-vdW-DF2": -0.39, "RPBE": 0.35, "ωB97M-V": -0.54}, {"member": "TiCl₄", "note": "F* + TiCl₄ → Cl* + TiFCl₃. The gas is bound as an adduct, by its Ti to the surface's F. A ligand has all but passed to the surface. Once the gas had left, the ligand moved to another atom. The forms with several ligands are from one search alone. Its starting surface may be metastable. Its own record lists a doubt.", "r²SCAN+rVV10": -1.13, "HSE06-D3(BJ)": -1.33, "rev-vdW-DF2": -0.77, "RPBE": 0.71, "ωB97M-V": -1.21}], "agreement": {"margin": 0.03, "all methods but RPBE": {"on_each_member's_sign": {"agree": 4, "disagree": 0}, "on_each_pair's_order": {"agree": 5, "disagree": 0, "too_close_to_tell": 1}}, "all methods": {"on_each_member's_sign": {"agree": 0, "disagree": 3, "too_close_to_tell": 1}, "on_each_pair's_order": {"agree": 3, "disagree": 2, "too_close_to_tell": 1}}, "HSE06-D3(BJ) against r²SCAN+rVV10": {"on_each_member's_sign": {"agree": 4, "disagree": 0}, "on_each_pair's_order": {"agree": 5, "disagree": 0, "too_close_to_tell": 1}, "mean_difference": -0.125, "mean_absolute_difference_as_percent_of_the_mean_size": 14.0, "mean_absolute_difference_in_changes_between_members_as_percent_of_their_mean_size": 12.9}, "rev-vdW-DF2 against r²SCAN+rVV10": {"on_each_member's_sign": {"agree": 4, "disagree": 0}, "on_each_pair's_order": {"agree": 5, "disagree": 0, "too_close_to_tell": 1}, "mean_difference": 0.212, "mean_absolute_difference_as_percent_of_the_mean_size": 23.8, "mean_absolute_difference_in_changes_between_members_as_percent_of_their_mean_size": 27.7}, "ωB97M-V against r²SCAN+rVV10": {"on_each_member's_sign": {"agree": 4, "disagree": 0}, "on_each_pair's_order": {"agree": 5, "disagree": 0, "too_close_to_tell": 1}, "mean_difference": -0.0575, "mean_absolute_difference_as_percent_of_the_mean_size": 6.4, "mean_absolute_difference_in_changes_between_members_as_percent_of_their_mean_size": 3.6}, "RPBE against r²SCAN+rVV10": {"on_each_member's_sign": {"agree": 0, "disagree": 3, "too_close_to_tell": 1}, "on_each_pair's_order": {"agree": 3, "disagree": 2, "too_close_to_tell": 1}, "mean_difference": 1.25, "mean_absolute_difference_as_percent_of_the_mean_size": 140.1, "mean_absolute_difference_in_changes_between_members_as_percent_of_their_mean_size": 101.4}}}]}